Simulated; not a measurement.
{"formula": "Sr2Pd3In2", "space_group": "C2/m", "property": "electric field gradients and quadrupole couplings", "method": {"name": "r²SCAN", "program": "our DFT code", "known_error": "In our tests on 74 crystals, 83 quadrupole couplings of various elements lay typically 10% from the measured ones, and within 25% four times in five, though small ones can be far off."}, "notes": ["The gradients are for atoms at rest. Vzz is the tensor's principal value of largest size. A coupling is the size of eQVzz/h, for the isotope's tabulated quadrupole moment Q (Stone, IAEA, INDC(NDS)-0833, 2021). A site's number counts its element's sites in the structure's order.", "Spin–orbit coupling is left out, which can move the gradients at and beside In. In our tests it moved some heavy elements' by next to nothing, and Bi's in Bi₂Se₃ by over half."], "caution": "Some of these results are doubtful; see the notes after them.", "values": {"sites": {"Sr": {"Vzz_1e21_V_per_m2": 3.95, "asymmetry": 0.44, "isotope": "87Sr", "quadrupole_coupling_size_MHz": 29.2, "highest_NQR_line_MHz": 4.78}, "Pd1": {"Vzz_1e21_V_per_m2": -8.41, "asymmetry": 0.34, "isotope": "105Pd", "quadrupole_coupling_size_MHz": 134, "highest_NQR_line_MHz": 39.4}, "Pd2": {"Vzz_1e21_V_per_m2": 6.8, "asymmetry": 0.74, "isotope": "105Pd", "quadrupole_coupling_size_MHz": 108, "highest_NQR_line_MHz": 29.9}, "In": {"Vzz_1e21_V_per_m2": -3.64, "asymmetry": 0.42, "Vzz_axis": "at 63° to its shortest bond (to Pd)", "isotope": "115In", "quadrupole_coupling_size_MHz": 67.9, "highest_NQR_line_MHz": 11.2}}}, "structure": {"cell": {"a": 12.265, "b": 4.113, "c": 7.407, "beta": 116.55}, "sites": [["Sr", "4i", 0.3796, 0, 0.2248], ["Pd", "2a", 0, 0, 0], ["Pd", "4i", 0.0966, 0, 0.435], ["In", "4i", 0.3361, 0, 0.7333]], "relaxed_in": "r²SCAN", "starting_structure": "a calculated one from the Alexandria database"}, "ground_state": {"method": "r²SCAN", "program": "our DFT code", "energy_above_hull_meV_per_atom": 109, "magnetic_order": "none"}, "notes_on_the_results": {"notes": ["By Löwdin's projections, In's p orbital along the axis of Vzz holds 0.74 electrons, and the two across it 0.65 each on average. These counts move charge from anions to cations, so they compare only between sites with like neighbours, and to about 0.03 electron. In our tests an imbalance of under 0.2 electron followed the gradient poorly.", "The gradient at Pd1 and Pd2 is what is left of large parts that cancel. In our repeats of gradients over 0.3 × 10²¹ V/m² that passed our other checks, our DFT code's and VASP's sizes differed by over a quarter at 3 of 36 sites of Pd and 12 of 55 of Pt.", "At Sr, Pd1 and Pd2, a coarser mesh of k-points may change the gradient by up to a quarter, or by 0.04 × 10²¹ V/m² where it is small."]}, "run_times": {"this_property": ["Our DFT code, r²SCAN single point with electric field gradients, 2 runs (7 atoms): 17 s (1,323 k-points) and 50 s (2,520 k-points) on 16 vCPUs.", "Our DFT code, r²SCAN single point (7 atoms, 576 k-points): 24 s on 16 vCPUs (Intel Xeon).", "Together these used 24 vCPU-minutes."]}}